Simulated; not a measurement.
{"formula": "Fe6Ge2B", "space_group": "P-62m", "property": "surface energy and work function", "of": {"face": "(1 1 -2 0)", "terminations": ["Fe, with 2 Fe at 0.33 Å and Ge2B at 1.49 Å beneath it as cut", "Fe, with 2 Fe at 1.58 Å beneath it as cut"]}, "method": {"name": "r²SCAN on a slab", "program": "dft", "known_error": "In our r²SCAN tests on four faces of Fe and Ni, work functions were 0.25 to 1.0 eV too low, and Fe's mean surface energy matched measurement; other magnets' are untested."}, "notes": ["The slab was started in the crystal's magnetic order, and no other was tried at the face.", "The surface stress is rough: in our test on one face of a metal, it went from 0.8 to 1.9 N/m with the mesh and the thickness.", "The moments are sizes, for each element's outermost atoms, however deep those lie. Each is within a sphere whose radius is about 0.4 of its atom's shortest bond, so a change in that bond at the face changes the value by that alone.", "The cut isn't flat, but goes round some atoms.", "The cut breaks 36.8 Fe–Ge (2.45 to 2.49 Å) and 24.6 Fe–Fe (2.88 Å) bonds per nm², for the two new faces together.", "The slab's two sides differ, so its energy and stress are their means, and any pair of numbers is in the order of the terminations.", "The slab is bare and stoichiometric. A learned potential (PET-OMat) chose its cut and starting positions, from which r²SCAN relaxed it, with its middle held. A reconstruction may have been missed, and no other thickness was tried.", "The remaining notes are on the crystal's structure and ground state.", "r²SCAN puts the magnetic metals Cr, Fe and Co too low in energy beside many of their compounds, so one that has been made can seem unstable, most of all where that element is among its competing phases.", "r²SCAN can give a metal moments that are too large, or that the real one lacks, and can choose the wrong order."], "structure": {"cell": {"a": 6.287, "c": 2.991}, "sites": [["Fe", "3f", 0.2376, 0, 0], ["Fe", "3g", 0.6295, 0, 0.5], ["Ge", "2c", "1/3", "2/3", 0], ["B", "1b", 0, 0, 0.5]], "relaxed_in": "r²SCAN", "starting_structure": "a calculated one from the Open Quantum Materials Database", "slab": {"atoms": 36, "thickness_A": 12.6, "surface_cell": {"a": 2.99, "b": 10.89, "gamma": 90.0}}}, "values": {"mean_surface_energy_J_per_m2": 1.88, "work_function_eV": [4.44, 3.97], "mean_tensile_surface_stress_averaged_over_directions_N_per_m": 2.2, "outer_atoms_move_out_from_slab_middle_A": [{"Fe": 0.0}, {"Fe": -0.22}], "moment_within_spheres_of_topmost_atoms_μB": [{"Fe": 2.76}, {"Fe": 2.99}], "their_moment_within_spheres_in_the_crystal_μB": [{"Fe": 2.26}, {"Fe": 2.51}]}, "ground_state": {"method": "r²SCAN", "program": "dft", "energy_above_hull_meV_per_atom": 22, "magnetic_order": "ferromagnetic"}, "notes_on_the_results": {"notes": ["Another cut of this face gives 1.82 J/m², as the mean of its two sides."]}, "run_times": {"this_property": ["The learned potential PET-OMat, first guess at the structure, which DFT may not use (9 atoms): 11 s on 4 vCPUs (AMD EPYC).", "The learned potential PET-OMat, screening and relaxations of candidate slabs, 3 runs (at most 96 atoms): from 33 s (1 face) to 3.4 min (9 faces) on 16 vCPUs (AMD EPYC), summing to 5.7 min.", "r²SCAN relaxation in a fixed cell, 4 runs (spin-polarised, cell with vacuum): from 32 s (18 atoms, 78 k-points, 5 steps) to 2.9 min (36 atoms, 52 k-points, 8 steps) on 16 vCPUs (AMD EPYC), summing to 6.7 min.", "r²SCAN single point, 7 runs (spin-polarised): from 19 s (9 atoms, 1,782 k-points) to 1.7 min (36 atoms, 95 k-points, cell with vacuum) on 16 vCPUs (AMD EPYC), summing to 7.0 min.", "Together these used 5.2 vCPU-hours.", "These runs were for 4 cuts of its faces together."]}}